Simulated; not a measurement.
{"formula": "MgZnNiMnTi4O12", "space_group": "P1", "property": "electric field gradients and quadrupole couplings", "method": {"name": "r²SCAN+U (U = 2.4 eV on Ni, 1.7 eV on Mn and 1.4 eV on Ti)", "program": "our DFT code", "known_error": "In our tests on 74 crystals, none a known magnet or with a U, 83 quadrupole couplings lay typically 10% from the measured ones, but small ones can be far off, and in four salts with nearly degenerate d orbitals Fe's Mössbauer splittings were mostly 1.6 to 3 times too large."}, "notes": ["The gradients are for atoms at rest. Vzz is the tensor's principal value of largest size. A coupling is the size of eQVzz/h, for the isotope's tabulated quadrupole moment Q (Stone, IAEA, INDC(NDS)-0833, 2021). A site's number counts its element's sites in the structure's order.", "The gradient at Ni is less sure than the known error says. In our repeats of gradients over 0.3 × 10²¹ V/m² that passed our other checks, our DFT code's and VASP's sizes differed by over a quarter at 17 of 48 sites of Ni and 12 of 44 of Ir, against 4% of all others.", "The gradients are those of the magnetic state, whose order, uneven filling of the orbitals or slight distortion can give a site a gradient or an asymmetry that the structure's symmetry forbids. Where it makes a site's atoms differ, the largest is given. An NQR line leaves out the hyperfine field of that order, which would split it.", "The remaining notes are on the crystal's structure and ground state.", "In our tests on oxides, the gap in r²SCAN with a U missed measured ones by 0.5 eV on average, and was about as often too wide as too narrow.", "r²SCAN+U can choose the wrong magnetic order, or give one to a crystal that really has none."], "caution": "Some of these results are doubtful; see the notes after them.", "values": {"sites": {"Mg": {"Vzz_1e21_V_per_m2": 0.31, "asymmetry": 0.81, "isotope": "25Mg", "quadrupole_coupling_size_MHz": 1.48, "highest_NQR_line_MHz": 0.404}, "Zn": {"Vzz_1e21_V_per_m2": 2.1, "asymmetry": 0.49, "isotope": "67Zn", "quadrupole_coupling_size_MHz": 6.2, "highest_NQR_line_MHz": 1.78}, "Ni": {"Vzz_1e21_V_per_m2": 0.41, "asymmetry": 0.1, "isotope": "61Ni", "quadrupole_coupling_size_MHz": 1.59, "highest_NQR_line_MHz": 0.795}, "Mn": {"Vzz_1e21_V_per_m2": 1.57, "asymmetry": 0.32, "Vzz_axis": "at 69° to its shortest bond (to O)", "isotope": "55Mn", "quadrupole_coupling_size_MHz": 12.5, "highest_NQR_line_MHz": 3.69}, "Ti1": {"Vzz_1e21_V_per_m2": 2.43, "asymmetry": 0.04, "isotope": "49Ti", "quadrupole_coupling_size_MHz": 14.5, "highest_NQR_line_MHz": 3.11}, "Ti2": {"Vzz_1e21_V_per_m2": 3.27, "asymmetry": 0.12, "isotope": "49Ti", "quadrupole_coupling_size_MHz": 19.6, "highest_NQR_line_MHz": 4.18}, "Ti3": {"Vzz_1e21_V_per_m2": 2.88, "asymmetry": 0.04, "isotope": "49Ti", "quadrupole_coupling_size_MHz": 17.2, "highest_NQR_line_MHz": 3.68}, "Ti4": {"Vzz_1e21_V_per_m2": 3.06, "asymmetry": 0.18, "isotope": "49Ti", "quadrupole_coupling_size_MHz": 18.3, "highest_NQR_line_MHz": 3.9}, "O1": {"Vzz_1e21_V_per_m2": -2.23, "asymmetry": 0.96, "isotope": "17O", "quadrupole_coupling_size_MHz": 1.38, "highest_NQR_line_MHz": 0.367}, "O2": {"Vzz_1e21_V_per_m2": -2.38, "asymmetry": 0.57, "isotope": "17O", "quadrupole_coupling_size_MHz": 1.47, "highest_NQR_line_MHz": 0.418}, "O3": {"Vzz_1e21_V_per_m2": 3.03, "asymmetry": 0.9, "isotope": "17O", "quadrupole_coupling_size_MHz": 1.88, "highest_NQR_line_MHz": 0.504}, "O4": {"Vzz_1e21_V_per_m2": -3.26, "asymmetry": 0.66, "isotope": "17O", "quadrupole_coupling_size_MHz": 2.02, "highest_NQR_line_MHz": 0.565}, "O5": {"Vzz_1e21_V_per_m2": -2.63, "asymmetry": 0.7, "isotope": "17O", "quadrupole_coupling_size_MHz": 1.63, "highest_NQR_line_MHz": 0.452}, "O6": {"Vzz_1e21_V_per_m2": -2.18, "asymmetry": 0.49, "isotope": "17O", "quadrupole_coupling_size_MHz": 1.35, "highest_NQR_line_MHz": 0.388}, "O7": {"Vzz_1e21_V_per_m2": 2.79, "asymmetry": 0.97, "isotope": "17O", "quadrupole_coupling_size_MHz": 1.73, "highest_NQR_line_MHz": 0.459}, "O8": {"Vzz_1e21_V_per_m2": 3.22, "asymmetry": 0.61, "isotope": "17O", "quadrupole_coupling_size_MHz": 1.99, "highest_NQR_line_MHz": 0.563}, "O9": {"Vzz_1e21_V_per_m2": -2.52, "asymmetry": 0.66, "isotope": "17O", "quadrupole_coupling_size_MHz": 1.56, "highest_NQR_line_MHz": 0.437}, "O10": {"Vzz_1e21_V_per_m2": -2.14, "asymmetry": 0.25, "isotope": "17O", "quadrupole_coupling_size_MHz": 1.33, "highest_NQR_line_MHz": 0.393}, "O11": {"Vzz_1e21_V_per_m2": 2.93, "asymmetry": 0.91, "isotope": "17O", "quadrupole_coupling_size_MHz": 1.82, "highest_NQR_line_MHz": 0.488}, "O12": {"Vzz_1e21_V_per_m2": 3.46, "asymmetry": 0.53, "isotope": "17O", "quadrupole_coupling_size_MHz": 2.14, "highest_NQR_line_MHz": 0.612}}}, "structure": {"cell": {"a": 5.082, "b": 5.494, "c": 8.808, "alpha": 105.41, "beta": 90.03, "gamma": 117.49}, "sites": [["Mg", "1a", -0.0001, -0.0001, 0.0005], ["Zn", "1a", 0.5075, 0.0196, 0.4975], ["Ni", "1a", 0.4415, 0.884, 0.1451], ["Mn", "1a", 0.9271, 0.8582, 0.6388], ["Ti", "1a", 0.1817, 0.3762, 0.3919], ["Ti", "1a", 0.2511, 0.501, 0.7512], ["Ti", "1a", 0.69, 0.3724, 0.8936], ["Ti", "1a", 0.7467, 0.5006, 0.2434], ["O", "1a", 0.0075, 0.675, 0.8016], ["O", "1a", 0.0301, 0.6711, 0.4262], ["O", "1a", 0.4113, 0.2052, 0.7072], ["O", "1a", 0.4272, 0.198, 0.3436], ["O", "1a", 0.4602, 0.1962, 0.0389], ["O", "1a", 0.4611, 0.6721, 0.6007], ["O", "1a", 0.5019, 0.6729, 0.2923], ["O", "1a", 0.5336, 0.6765, 0.9352], ["O", "1a", 0.8995, 0.1936, 0.2063], ["O", "1a", 0.9339, 0.1998, 0.8477], ["O", "1a", 0.9579, 0.2023, 0.5388], ["O", "1a", 0.9773, 0.6753, 0.1003]], "relaxed_in": "r²SCAN+U (U = 2.4 eV on Ni, 1.7 eV on Mn and 1.4 eV on Ti)", "starting_structure": "a calculated one from the Materials Project"}, "ground_state": {"method": "r²SCAN+U", "program": "our DFT code", "energy_above_hull_meV_per_atom": 12, "magnetic_order": "antiferromagnetic"}, "notes_on_the_results": {"notes": ["By Löwdin's projections, Mn's d orbitals hold 5.22 electrons, and dxy + dx²−y² − (dxz + dyz)/2 − dz² is 0.00, with z along the axis of Vzz. These counts move charge from anions to cations, so they compare only between sites with like neighbours, and to about 0.03 electron. A positive imbalance makes Vzz more positive, but uneven p orbitals, which aren't counted, often outweigh it.", "Where the asymmetry is near 1, Vzz's sign and axis say little."]}, "run_times": {"this_property": ["Our DFT code, r²SCAN+U single point with electric field gradients (40 atoms, 96 k-points, spin-polarised): 1.7 min on 16 vCPUs (AMD EPYC).", "Our DFT code, r²SCAN+U single point (40 atoms, 96 k-points, spin-polarised): 2.9 min on 16 vCPUs (AMD EPYC).", "Together these used 73 vCPU-minutes."]}}